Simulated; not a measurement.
{"formula": "LaPt2Al", "space_group": "P6_3/mmc", "property": "orbital make-up of the electronic states", "method": {"name": "r²SCAN, with Löwdin's projections of the states", "program": "our DFT code", "known_error": "In our tests on 61 crystals, our DFT code and VASP agreed within 0.05 eV on a centre and 1 point on a share nine times in ten, but another choice of orbitals often changes a share by 10 to 60% of itself, and typically moves a centre by 0.1 eV, or by 0.3 for an early metal's d and 0.7 for a metal's p."}, "notes": ["Our DFT code projects the states on free atoms' orbitals, made orthogonal by Löwdin's method, and our own script averages over energy, so counts and shares are approximate.", "A shell's centre is the mean energy of the middle 80% of its filled states, over all its element's atoms, and its marks are the means around their 10% and 90% points. Its count includes its share of the bonds, so a formally empty shell has one too.", "Energies are from the Fermi level, and states are counted down to −12 eV, or −17 for La 5d and Al 3p. A shell may have gaps between its marks, so its centre is a mean and needn't be a level. Weight in a distant band can pull a mark far out, and the centre too.", "Densities of states are of both spins, and are converged to about 5%, except beside narrow peaks and in dips. Those at the Fermi level are averaged over about 0.1 eV, so beside a steep edge they take in its tail.", "The rest of the states lies in shells that aren't named, such as most elements' outer s, or in no orbital, as between the atoms. Most metals' empty p shells aren't projected on, so their neighbours' counts and shares take in part of that weight.", "The d shell of La is wide enough to take in part of the neighbours' states, so its weight in the filled states and at the Fermi level can be too high.", "The f shell of La is empty in the free atom, so its count is mixed in from other states, and its weight in the filled states and at the Fermi level depends much on the projection.", "These states are calculated without spin–orbit coupling, which would split Pt 5d."], "caution": "The crystal's structure or ground state is in some doubt; see the notes after the results.", "structure": {"cell": {"a": 4.353, "c": 10.157}, "sites": [["La", "2c", "1/3", "2/3", 0.25], ["Pt", "4f", "1/3", "2/3", 0.5649], ["Al", "2a", 0, 0, 0]], "relaxed_in": "r²SCAN", "starting_structure": "a calculated one from the Alexandria database"}, "values": {"filled_shells": {"La 5d": {"electrons_per_atom": 2.0, "centre_eV": -2.92, "lower_mark_eV": -6.2, "upper_mark_eV": -0.5}, "La 4f": {"electrons_per_atom": 0.2, "centre_eV": -2.38, "lower_mark_eV": -5.0, "upper_mark_eV": -0.4}, "Pt 5d": {"electrons_per_atom": 9.0, "centre_eV": -3.59, "lower_mark_eV": -5.4, "upper_mark_eV": -2.1}, "Al 3p": {"electrons_per_atom": 2.1, "centre_eV": -3.65, "lower_mark_eV": -6.3, "upper_mark_eV": -0.6}}, "states_at_the_fermi_level_per_eV_per_atom": 0.46, "mean_states_per_eV_per_atom_in_ranges_from_the_fermi_level": {"−1.5 to 0 eV": 0.38, "−0.3 to 0 eV": 0.35, "0 to 0.3 eV": 0.57, "0 to 1.5 eV": 0.6}, "shares_at_the_fermi_level_percent": {"Al 3p": 29, "La 5d": 29, "Pt 5d": 16, "La 4f": 5, "the rest": 21}, "states_at_the_fermi_level_per_eV_per_atom_of_its_element": {"La 5d": 0.54, "La 4f": 0.084, "Pt 5d": 0.15, "Al 3p": 0.55}}, "ground_state": {"method": "r²SCAN", "program": "our DFT code", "energy_above_hull_meV_per_atom": 35, "magnetic_order": "none"}, "notes_on_the_results": {"notes": ["Within 1.5 eV of the Fermi level the density of states, per eV and atom and averaged over about 0.1 eV, is highest (0.69) at +0.45 eV. Within 1.5 eV of the Fermi level it is lowest (0.33) at −0.35 eV.", "The remaining notes are on the crystal's structure and ground state.", "The crystal lies 35 meV per atom above another structure of this formula, one from OQMD in space group Pnma."]}, "run_times": {"this_property": ["Our DFT code, r²SCAN single point with density of states (8 atoms, 400 k-points, 2,023-point k-mesh for the density of states): 47 s on 4 vCPUs (Intel Xeon)."]}}